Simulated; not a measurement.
{"formula": "SrNb(PO4)2", "space_group": "C2/m", "property": "orbital make-up of the electronic states", "method": {"name": "r²SCAN, with Löwdin's projections of the states", "program": "our DFT code", "known_error": "In our tests on 61 crystals, our DFT code and VASP agreed within 0.05 eV on a centre and 1 point on a share nine times in ten, but another choice of orbitals often changes a share by 10 to 60% of itself, and typically moves a centre by 0.1 eV, or by 0.3 for an early metal's d and 0.7 for a metal's p."}, "notes": ["Our DFT code projects the states on free atoms' orbitals, made orthogonal by Löwdin's method, and our own script averages over energy, so counts and shares are approximate.", "A shell's centre is the mean energy of the middle 80% of its filled states, over all its element's atoms, and its marks are the means around their 10% and 90% points. Its count includes its share of the bonds, so a formally empty shell has one too.", "What a shell has below the lowest energy that is counted, as in the 2s bands of N, O and F, is left out, so its count can be short.", "Energies are from the valence-band top, and states are counted down to −12 eV. A shell may have gaps between its marks, so its centre is a mean and needn't be a level. Weight in a distant band can pull a mark far out, and the centre too.", "The shares of the highest filled and the lowest empty state are means over any states that are degenerate with them. Those within 0.3 eV can differ, since a flatter band nearby can outweigh that state.", "The rest of the states lies in shells that aren't named, such as most elements' outer s, or in no orbital, as between the atoms. Most metals' empty p shells aren't projected on, so their neighbours' counts and shares take in part of that weight.", "The empty d shell of Sr is projected on for the shares, and not for the counts.", "The d shell of Sr is wide enough to take in part of the neighbours' states, so its weight in the filled states can be too high.", "The remaining notes are on the crystal's structure and ground state.", "r²SCAN can choose the wrong magnetic order, or give one to a crystal that really has none."], "caution": "The crystal's structure or ground state is in some doubt; see the notes after the results.", "structure": {"cell": {"a": 8.215, "b": 5.306, "c": 7.538, "beta": 93.9}, "sites": [["Sr", "2a", 0, 0, 0], ["Nb", "2c", 0, 0, 0.5], ["P", "4i", 0.3657, 0, 0.7268], ["O", "4i", 0.2335, 0, 0.5691], ["O", "4i", 0.2978, 0, 0.9069], ["O", "8j", 0.0307, 0.2596, 0.2953]], "relaxed_in": "r²SCAN", "starting_structure": "a calculated one from the Alexandria database"}, "values": {"filled_shells": {"Nb 4d": {"electrons_per_atom": 2.8, "centre_eV": -5.1, "lower_mark_eV": -10.0, "upper_mark_eV": 0.0}, "P 3p": {"electrons_per_atom": 1.0, "centre_eV": -7.84, "lower_mark_eV": -9.3, "upper_mark_eV": -5.1}, "O 2p": {"electrons_per_atom": 5.0, "centre_eV": -5.63, "lower_mark_eV": -9.1, "upper_mark_eV": -3.5}}, "shares_within_0.3_eV_of_the_valence_band_top_percent": {"Nb 4d": 78, "O 2p": 16, "P 3p": 1, "the rest": 5}, "shares_within_0.3_eV_of_the_conduction_band_bottom_percent": {"Nb 4d": 74, "O 2p": 18, "P 3p": 3, "the rest": 5}, "shares_of_the_highest_filled_state_percent": {"Nb 4d": 77, "O 2p": 17, "P 3p": 2, "the rest": 4}, "shares_of_the_lowest_empty_state_percent": {"Nb 4d": 73, "O 2p": 14, "P 3p": 5, "the rest": 8}}, "ground_state": {"method": "r²SCAN", "program": "our DFT code", "energy_above_hull_meV_per_atom": 33, "magnetic_order": "antiferromagnetic", "kind_of_order_is_decided_in_this_method": false}, "notes_on_the_results": {"notes": ["The remaining notes are on the crystal's structure and ground state.", "The crystal's relaxation began in space group P-3m1 with 12 atoms in the primitive cell, and didn't keep that symmetry.", "The magnetic order is undecided, since the states that were compared may fill their orbitals differently.", "Against the structure on which the magnetic orders were first compared, the lowest one's relaxation strains the crystal by up to 10.0% and shifts atoms by up to 0.96 Å.", "Without a U, the gap in r²SCAN of a compound with moments on an open d shell can be several times too narrow."]}, "run_times": {"this_property": ["Our DFT code, r²SCAN single point with density of states, 2 runs (24 atoms, 96 k-points, 672-point k-mesh for the density of states, spin-polarised): 99 s to 1.7 min each on 16 vCPUs (AMD EPYC).", "Of these, the runs added for the analysis of the shells (methods run: r²SCAN) used 27 vCPU-minutes.", "Of these, the runs added for the analysis of the band edges (methods run: r²SCAN) used 26 vCPU-minutes.", "A calculation may also rest on runs that weren't added for it."]}}